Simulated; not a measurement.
{"formula": "HfTiCoNi", "space_group": "F-43m", "property": "plasma frequency and Fermi velocity", "method": {"name": "r²SCAN", "program": "The DFT code and BoltzTraP2 26.3.1", "known_error": "In our tests on 28 metals, its plasma frequencies missed the measured ones by 13% in the median and were mostly too high, most of all in the magnets Fe and FeSn, at 1.7 and 2.6 times the measured."}, "notes": ["BoltzTraP2 interpolated the bands from 120 irreducible k-points. The sums over the Fermi surface are at 300 K, without spin–orbit coupling. The plasma frequency is Drude's, unscreened. All electrons are taken to have one mean free path λ, which isn't calculated. Correlations that make electrons heavier are left out.", "These are the figures of the magnetic order that is given, and can change much with that order.", "The remaining notes are on the crystal's structure and ground state.", "r²SCAN puts the magnetic metals Cr, Fe and Co too low in energy beside many of their compounds, so one that has been made can seem unstable, most of all where that element is among its competing phases.", "r²SCAN can give a metal moments that are too large, or that the real one lacks, and can choose the wrong order."], "values": {"plasma_frequency_eV": 4.33, "rms_fermi_velocity_1e5_m_per_s": 3.74, "resistivity_times_mean_free_path_1e-16_ohm_m2": 10.2, "spin_polarisation_of_current_percent": 22}, "structure": {"cell": {"a": 6.17}, "sites": [["Hf", "4a", 0, 0, 0], ["Ti", "4b", 0.5, 0.5, 0.5], ["Co", "4c", 0.25, 0.25, 0.25], ["Ni", "4d", 0.75, 0.75, 0.75]], "relaxed_in": "r²SCAN", "starting_structure": "a calculated one from the Alexandria database"}, "ground_state": {"method": "r²SCAN", "program": "dft", "energy_above_hull_meV_per_atom": 112, "magnetic_order": "ferrimagnetic"}, "notes_on_the_results": {"notes": ["The mean plasma frequency is 2.70 eV for the spin of the positive moments and 3.39 eV for the spin of the negative moments, which add in squares. In these sums the two spins have 0.36 and 0.39 states per eV and atom, with root-mean-square velocities of 3.36 and 4.05 × 10⁵ m/s. With one relaxation time, the current's spin polarisation is 22%, in favour of the spin of the negative moments."]}, "run_times": {"this_property": ["r²SCAN single point with band energies, 3 runs (4 atoms, 15×15×15 k-mesh, spin-polarised): from 36 s (bands at 56 k-points) to 55 s (bands at 320 k-points) on 4 vCPUs (Intel Xeon), summing to 2.2 min.", "BoltzTraP2, band interpolation and Boltzmann transport, 2 runs (4 atoms, 7 bands): 6 s (56 irreducible k-points) and 8 s (120 irreducible k-points) on 4 vCPUs (AMD EPYC).", "Together these used 9.8 vCPU-minutes."]}}